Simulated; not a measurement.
{"material": "Cu(111) on LiTaO₃(10−10) (lithium niobate structure)", "family": "metal films on oxides and halides", "design": {"metal": "Cu(111)", "substrate": "LiTaO3(10-10)"}, "interface": "Cu(111) on LiTaO₃(10−10) (lithium niobate structure)", "metal_structure": "fcc", "model": "A clean film on a clean face, at 0 K. It is strained to a common cell with at least six of its atoms to a layer, and never to a smaller one or a multiple of that, even where the two lattices match, so it usually meets the face at many different sites. The work of adhesion is the work to part them, or twice the metal's surface energy if that is less. The contact angle follows from it by the Young–Dupré equation.", "method": "r²SCAN+rVV10 with PAW at 450 eV, in the DFT code. The learned potential PET-MAD searched for the face's reconstruction and the film's placing, and DFT relaxed the lowest that it found, with the ceramic's lower half held and the film's outer layers rigid. There is no dipole correction. Each material's crystal and surface energy, and an insulator's band edges, were calculated once beforehand, and aren't among this design's timed runs.", "check_against_measurements": {"summary": "The work of adhesion was compared with published wetting, mostly read at second hand (Harding 1970, Ogino 1973, Li 1992, Gladkikh 2015, and others). Nearly all is of liquid drops, whose works were divided by 0.78, the median ratio of the liquids' measured tensions to the calculated surface energies. On 46 pairs, changes were 0.73 J/m² off, against 0.84 for predicting none, but changes of substrate alone were no better than predicting none, and Fe, Co and Ni on silica came out about 1 J/m² too low. So the least change is supported only for a change of metal. A single contact angle, fitted to all pairs, does better, at 0.60. Pairs that reacted in the laboratory were left out, though some are allowed here, such as Ti on MgO. The angle was not scored, and the height and the barrier are unchecked. Three pairs that were found later, on Y₂O₃ and BaTiO₃, were missed by 0.4 to 0.6 J/m², and leave those figures nearly as they are. Only 16 of the listed crystals were compared, so the rest are unchecked, as are films of Sb, Bi and compounds.", "properties": {"work of adhesion": {"bar": "missed, with an error in a change of 0.73 J/m² where at most 0.45 was allowed, and 73% of signs right where 80% were needed", "least_change_taken_as_resolved": "0.8 J/m²"}}, "failed": {"a work of adhesion's change between two substrates": "an error in a change of 0.68 J/m², against a bar of 0.45 and 0.60 for predicting no change"}}, "known_limit": "The work to part is the strained film's, while the metal's surface energy is the unstrained one. The contact angle, the cap on the work of adhesion and any interface energy therefore mix the two, and may be biased where the strain changes the film's area by over 5%, as it does in this cell. The size of that bias wasn't calculated.", "warnings": ["There is no Hubbard U, and no spin unless the metal is a magnet, so electrons that pass to the oxide's cations are poorly described."], "work_of_adhesion_J_per_m2": 1.01, "work_to_part_J_per_m2": 1.01, "work_to_part_before_sides_relax_J_per_m2": 1.64, "work_to_part_by_PET_MAD_J_per_m2": 0.68, "contact_angle_degrees": 117, "metal_surface_energy_J_per_m2": 1.85, "ceramic_surface_energy_mean_of_both_faces_J_per_m2": 1.66, "first_layer_above_highest_ceramic_atom_angstrom": 1.93, "first_layer_to_nearest_ceramic_atom": {"Cu–O": {"least_angstrom": 1.96, "mean_angstrom": 2.56}, "Cu–Li": {"least_angstrom": 2.61, "mean_angstrom": 3.29}, "Cu–Ta": {"least_angstrom": 2.77, "mean_angstrom": 3.3}}, "in_the_top_angstrom_of_a_cell_of_the_bare_face": "4 O and 2 Li", "area_angstrom2": 70.4, "film_principal_strains": [0.0519, 0.0159], "angle_as_laid_between_film_shortest_in_plane_bond_and_face_shortest_repeat_degrees": 0.0, "k_mesh": [5, 2, 1], "electron_barrier_with_HSE06_edges_eV": 1.45, "ceramic_HSE06_gap_on_its_mesh_eV": 5.48, "barrier_range_over_the_middle_atoms_eV": 1.26, "barrier_definition": "The bulk's HSE06 conduction edge, lined up on the electrostatic potential at the slab's middle atoms, less the slab's r²SCAN+rVV10 Fermi level. The range is the span of those atoms' line-ups. That span is between single sites of a thin, relaxed slab, and isn't the mean's error. In 173 test designs the innermost atoms alone moved the mean by at most about 0.25 eV.", "bulk_HSE06_and_r2SCAN_edges_seconds_on_16_CPUs": 25, "crystals": ["LiTaO₃ is indexed in R3c, with a = 5.116 Å, c = 13.763 Å, as DFT relaxed it. It started from the Crystallography Open Database's entry 2101846, which PET-MAD relaxed first."], "structure_relaxed_by_PET_MAD": {"cell_angstrom": [[-1.782, 4.795, 0.0], [-12.901, -4.795, 0.0], [0.0, 0.0, 27.653]], "elements": ["O", "O", "O", "O", "Li", "Li", "Ta", "Ta", "O", "O", "O", "O", "O", "O", "Li", "Li", "Ta", "Ta", "O", "O", "O", "O", "O", "O", "Li", "Li", "Ta", "Ta", "O", "O", "O", "O", "O", "O", "Li", "Li", "Ta", "Ta", "O", "O", "O", "O", "O", "O", "Li", "Li", "Ta", "Ta", "O", "O", "O", "O", "O", "O", "Li", "Li", "Ta", "Ta", "O", "O", "Cu", "Cu", "Cu", "Cu", "Cu", "Cu", "Cu", "Cu", "Cu", "Cu", "Cu", "Cu", "Cu", "Cu", "Cu", "Cu", "Cu", "Cu", "Cu", "Cu", "Cu", "Cu", "Cu", "Cu", "Cu", "Cu", "Cu", "Cu", "Cu", "Cu", "Cu", "Cu", "Cu", "Cu", "Cu", "Cu", "Cu", "Cu", "Cu", "Cu", "Cu", "Cu", "Cu", "Cu", "Cu", "Cu", "Cu", "Cu"], "positions_angstrom": [[-14.288, -0.324, 5.5], [-6.363, -1.895, 5.5], [-5.072, 1.772, 6.428], [-10.917, -2.257, 6.429], [-4.537, -1.643, 6.149], [-12.741, 0.679, 6.149], [-8.908, 1.935, 6.781], [-0.813, -0.092, 6.781], [-9.426, 0.166, 6.499], [-2.361, 0.91, 6.499], [-8.408, -1.944, 7.792], [-2.968, 3.173, 7.793], [-12.737, -3.861, 8.012], [-7.499, 1.798, 8.012], [-1.18, 2.362, 8.211], [-7.583, -0.162, 8.21], [-3.961, 1.321, 7.727], [-10.369, -1.19, 7.727], [-4.291, -0.567, 7.999], [-11.852, 0.025, 8.0], [-5.011, 1.967, 9.244], [-10.742, -2.364, 9.244], [-9.138, 0.026, 9.415], [-2.234, 1.204, 9.415], [-8.635, -3.21, 9.463], [-2.185, -0.812, 9.463], [-13.212, 0.546, 9.463], [-4.98, -1.851, 9.463], [-13.529, -1.327, 9.662], [-6.443, -0.639, 9.662], [-12.709, -3.641, 10.799], [-7.337, 1.649, 10.8], [-3.978, -0.83, 10.839], [-11.786, 0.427, 10.838], [-5.095, 0.79, 10.726], [-11.577, -1.53, 10.724], [-8.053, -0.241, 10.87], [-1.588, 2.117, 10.87], [-8.406, -2.128, 11.112], [-3.089, 3.313, 11.111], [-9.294, 0.339, 12.266], [-2.145, 0.865, 12.266], [-13.635, -1.489, 12.48], [-6.625, -0.584, 12.476], [-1.829, 4.903, 12.65], [-6.417, -2.507, 12.636], [-4.488, 3.773, 12.483], [-9.167, -3.389, 12.482], [-5.013, 1.798, 12.466], [-10.855, -2.238, 12.465], [-4.141, -0.628, 13.774], [-11.786, 0.172, 13.77], [-8.455, -2.36, 13.869], [-3.275, 3.455, 13.868], [-8.414, -0.434, 13.795], [-1.989, 2.028, 13.792], [-12.199, -1.751, 13.634], [-5.719, 0.555, 13.634], [-12.928, -3.418, 14.158], [-7.36, 1.347, 14.138], [-9.321, -0.065, 16.236], [-10.22, 2.365, 15.901], [-11.897, 0.275, 15.929], [-13.564, -1.651, 16.182], [-12.765, 2.747, 16.176], [-14.512, 0.737, 16.02], [-16.201, -1.307, 15.903], [-17.878, -3.263, 16.176], [-17.103, 1.12, 16.235], [-18.826, -0.824, 15.93], [-7.602, 1.908, 16.017], [-8.445, 4.336, 16.186], [-7.89, 0.469, 18.122], [-8.831, 2.798, 18.034], [-10.567, 0.884, 18.048], [-12.186, -1.123, 18.114], [-11.358, 3.232, 18.115], [-13.111, 1.207, 18.054], [-14.857, -0.734, 18.033], [-16.491, -2.712, 18.115], [-15.669, 1.644, 18.122], [-17.424, -0.416, 18.048], [-19.142, -2.322, 18.054], [-19.96, 0.046, 18.116], [-6.512, 0.972, 20.097], [-7.403, 3.37, 20.097], [-9.108, 1.372, 20.097], [-10.812, -0.626, 20.097], [-9.999, 3.769, 20.097], [-11.703, 1.771, 20.097], [-13.408, -0.227, 20.097], [-15.112, -2.225, 20.097], [-14.299, 2.171, 20.097], [-16.004, 0.173, 20.097], [-17.708, -1.825, 20.097], [-18.599, 0.572, 20.097], [-9.379, -0.094, 22.153], [-10.27, 2.304, 22.153], [-11.974, 0.306, 22.153], [-13.679, -1.692, 22.153], [-12.866, 2.704, 22.153], [-14.57, 0.706, 22.153], [-16.275, -1.292, 22.153], [-17.979, -3.29, 22.153], [-17.166, 1.105, 22.153], [-18.87, -0.893, 22.153], [-7.674, 1.904, 22.153], [-8.565, 4.302, 22.153]]}, "structure_relaxed_by_DFT": {"cell_angstrom": [[-1.782, 4.795, 0.0], [-12.901, -4.795, 0.0], [0.0, 0.0, 27.653]], "elements": ["O", "O", "O", "O", "Li", "Li", "Ta", "Ta", "O", "O", "O", "O", "O", "O", "Li", "Li", "Ta", "Ta", "O", "O", "O", "O", "O", "O", "Li", "Li", "Ta", "Ta", "O", "O", "O", "O", "O", "O", "Li", "Li", "Ta", "Ta", "O", "O", "O", "O", "O", "O", "Li", "Li", "Ta", "Ta", "O", "O", "O", "O", "O", "O", "Li", "Li", "Ta", "Ta", "O", "O", "Cu", "Cu", "Cu", "Cu", "Cu", "Cu", "Cu", "Cu", "Cu", "Cu", "Cu", "Cu", "Cu", "Cu", "Cu", "Cu", "Cu", "Cu", "Cu", "Cu", "Cu", "Cu", "Cu", "Cu", "Cu", "Cu", "Cu", "Cu", "Cu", "Cu", "Cu", "Cu", "Cu", "Cu", "Cu", "Cu", "Cu", "Cu", "Cu", "Cu", "Cu", "Cu", "Cu", "Cu", "Cu", "Cu", "Cu", "Cu"], "positions_angstrom": [[-14.288, -0.324, 5.5], [-6.363, -1.895, 5.5], [-5.072, 1.772, 6.428], [-10.917, -2.257, 6.429], [-4.537, -1.643, 6.149], [-12.741, 0.679, 6.149], [-8.908, 1.935, 6.781], [-0.813, -0.092, 6.781], [-9.426, 0.166, 6.499], [-2.361, 0.91, 6.499], [-8.408, -1.944, 7.792], [-2.968, 3.173, 7.793], [-12.737, -3.861, 8.012], [-7.499, 1.798, 8.012], [-1.18, 2.362, 8.211], [-7.583, -0.162, 8.21], [-3.961, 1.321, 7.727], [-10.369, -1.19, 7.727], [-4.291, -0.567, 7.999], [-11.852, 0.025, 8.0], [-5.011, 1.967, 9.244], [-10.742, -2.364, 9.244], [-9.138, 0.026, 9.415], [-2.234, 1.204, 9.415], [-8.635, -3.21, 9.463], [-2.185, -0.812, 9.463], [-13.212, 0.546, 9.463], [-4.98, -1.851, 9.463], [-13.529, -1.327, 9.662], [-6.443, -0.639, 9.662], [-12.703, -3.63, 10.785], [-7.323, 1.645, 10.785], [-3.973, -0.818, 10.808], [-11.776, 0.421, 10.808], [-5.074, 0.803, 10.736], [-11.55, -1.526, 10.737], [-8.051, -0.259, 10.876], [-1.597, 2.129, 10.877], [-8.394, -2.141, 11.084], [-3.086, 3.33, 11.084], [-9.293, 0.328, 12.249], [-2.153, 0.873, 12.249], [-13.656, -1.509, 12.486], [-6.658, -0.586, 12.485], [-1.881, 4.85, 12.652], [-6.486, -2.504, 12.651], [-4.504, 3.767, 12.48], [-9.181, -3.399, 12.48], [-4.985, 1.806, 12.467], [-10.829, -2.231, 12.471], [-4.157, -0.632, 13.722], [-11.789, 0.157, 13.723], [-8.405, -2.381, 13.826], [-3.252, 3.502, 13.827], [-8.41, -0.462, 13.765], [-2.002, 2.046, 13.766], [-12.205, -1.789, 13.638], [-5.741, 0.574, 13.636], [-12.907, -3.468, 14.098], [-7.368, 1.39, 14.092], [-9.327, -0.058, 16.176], [-10.227, 2.374, 15.87], [-11.911, 0.268, 15.904], [-13.565, -1.654, 16.132], [-12.77, 2.752, 16.124], [-14.518, 0.72, 15.959], [-16.202, -1.31, 15.87], [-17.879, -3.259, 16.125], [-17.106, 1.119, 16.175], [-18.85, -0.817, 15.903], [-7.628, 1.932, 15.96], [-8.456, 4.354, 16.133], [-7.9, 0.473, 18.054], [-8.826, 2.815, 17.974], [-10.567, 0.886, 17.984], [-12.194, -1.12, 18.057], [-11.367, 3.239, 18.045], [-13.122, 1.221, 17.992], [-14.849, -0.732, 17.973], [-16.497, -2.712, 18.045], [-15.677, 1.645, 18.053], [-17.427, -0.408, 17.984], [-19.143, -2.33, 17.993], [-19.969, 0.048, 18.057], [-6.523, 0.97, 20.008], [-7.414, 3.367, 20.008], [-9.118, 1.369, 20.008], [-10.823, -0.629, 20.008], [-10.01, 3.767, 20.008], [-11.714, 1.769, 20.008], [-13.419, -0.229, 20.008], [-15.123, -2.227, 20.008], [-14.31, 2.168, 20.008], [-16.014, 0.17, 20.008], [-17.719, -1.828, 20.008], [-18.61, 0.57, 20.008], [-9.389, -0.096, 22.064], [-10.281, 2.302, 22.064], [-11.985, 0.304, 22.064], [-13.69, -1.694, 22.064], [-12.876, 2.701, 22.064], [-14.581, 0.703, 22.064], [-16.285, -1.295, 22.064], [-17.99, -3.293, 22.064], [-17.176, 1.103, 22.064], [-18.881, -0.895, 22.064], [-7.685, 1.902, 22.064], [-8.576, 4.3, 22.064]]}, "run_times": ["search of a film's placings with PET-MAD (108 atoms): 296 s on 16 vCPUs (AMD EPYC).", "r²SCAN+rVV10 relaxation of a slab, 5 runs (48 to 108 atoms): 109 to 572 s each on 16 vCPUs (AMD EPYC, Intel Xeon).", "r²SCAN+rVV10 levels of a slab (108 atoms): 87 s on 16 vCPUs (AMD EPYC)."]}